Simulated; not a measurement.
{"formula": "MnWO4", "space_group": "P2/c", "property": "the elastic constants, and the bulk, shear and Young's moduli", "method": {"name": "small strains, starting from the crystal as relaxed in rVV10", "program": "VASP 6.6.1", "run_in": "rVV10", "as_run": ["VASP strained the relaxed crystal, in rVV10."], "in_general": "The cell is strained slightly along each independent direction, its atoms are relaxed, and the elastic constants are read from the stresses, in the ground state's own method and magnetic order. The moduli are Hill's means for a dense polycrystal at 0 K. They say how a perfect crystal gives at first, and nothing of when it yields or breaks. Our DFT code, VASP or ABINIT gives the forces and stresses, and our own scripts fit the constants to them. Outside our DFT code they also relax the atoms, and they correct VASP's stress for its cutoff."}, "notes": ["VASP strained the relaxed crystal, in rVV10."], "structure": {"cell": {"a": 4.771, "b": 5.792, "c": 5.044, "beta": 90.97}, "sites": [["Mn", "2e", 0, 0.177, 0.25], ["W", "2f", 0.5, 0.6794, 0.25], ["O", "4g", 0.2428, 0.1235, 0.5992], ["O", "4g", 0.2829, 0.3935, 0.0616]], "relaxed_in": "rVV10", "starting_structure": "a measured one from the Crystallography Open Database"}, "values": {"bulk_modulus_in_GPa": 130, "shear_modulus_in_GPa": 56, "Young's_modulus_in_GPa": 147}, "notes_on_the_results": {"notes": ["Elastic constants in GPa (atoms relaxed under strains of about 1%, x along a and y in the plane of a and b): C₁₁ = 186, C₁₂ = 88.0, C₁₃ = 101, C₂₂ = 179, C₂₃ = 94.6, C₃₃ = 260, C₄₄ = 65.2, C₅₅ = 69.5, C₆₆ = 40.6, C₁₅ = 7.9, C₂₅ = −3.6, C₃₅ = 12.3, C₄₆ = −8.6.", "A polycrystal, by Hill's mean: bulk modulus 130 GPa, shear modulus 55.9 GPa, Young's modulus 147 GPa, Poisson's ratio 0.31."]}, "run_times": {"this_calculation": ["The learned potential PET-OMat, finite-difference Hessian to precondition DFT's relaxation, 9 runs (24 atoms): 8 to 11 s each on 4 vCPUs (AMD EPYC), summing to 85 s.", "VASP, rVV10 relaxation in a fixed cell for the elastic constants, 9 runs (24 atoms, 72 k-points, spin-polarised): from 10 min (2 steps) to 53 min (4 steps) on 32 vCPUs, summing to 3.6 h.", "Together these used 116 vCPU-hours."]}}